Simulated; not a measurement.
{"step": "Me-amd* → CH3NC(CH3)NCH2* + H*", "abbreviations": {"Me-amd": "N,N'-dimethylacetamidinate, C4H9N2"}, "face": "Ru(0001)", "about": "Part of a network of reactions for the thermal atomic layer deposition of Ru on itself. The slab was cut from the crystal at rev-vdW-DF2's lattice (a = 2.711, c = 4.276 Å), and is 6.4 Å thick, with its lowest 50% of atoms held. In rev-vdW-DF2's tests of this slab with Cl, CO and an adatom, a finer k-mesh than the energies' moved an energy of adsorption by up to 0.01 eV (0.5%), a wider cell (where the site was the same) by 0.01 eV (0.6%), and more held layers by 0.07 eV (3.3%), where the percentages are of those energies' mean size.", "method": "Plane-wave PAW DFT in our DFT code. rev-vdW-DF2 made the structures and vibrations, from starts that learned potentials proposed, and r²SCAN+rVV10, optB88-vdW and RPBE are single points on those structures. optB88-vdW is close kin to rev-vdW-DF2, so their agreement shows little, and RPBE has no dispersion, so it binds large fragments too weakly. A star marks what is adsorbed. Each fragment is alone in its cell on a clean face, where a film that grows is crowded and rough. Energies are electronic, with no zero-point energy unless they say so. The slab is Ru64, with its lowest 32 atoms held, in a cell of 1.02 nm² by 25 Å, with a dipole correction. Its k-mesh is 2×2 shifted for structures and 3×3 shifted for energies, which are extrapolated from a Gaussian smearing of 0.2 eV. Each energy had a search for lower electronic states. rev-vdW-DF2's also tested for a magnet, and the other methods have spin only where it found one. Wavenumbers are with the slab held still, so by the reduced mass the stretch of a bond to one of its atoms is too low, by up to about half where that atom is much the lighter. Reactants and products are each at their lowest found, and apart, from runs that aren't among those timed here. Atoms count as bonded within 1.22 times the sum of their covalent radii plus 0.1 Å, and hollows of different stacking aren't told apart.", "search": "The learned potential PET-MAD began 18 scans and 40 guesses with the bonds half made, and refined the lowest, which it also tried at 24 other places. Another learned potential climbed from 32 copies of the lowest tops. DFT tried 1 of the lowest paths, and a lower one may exist. Moves between sites and conformers are taken to be faster than the step. One calculator jumped between all these structures, which is the likely cause of any warning on its trajectory's energy.", "known_errors": ["Against 15 barriers of small molecules on Ru, Rh, Ir and NiAl, derived from measurements (three are those of functionals that match molecular beams, one of them RPBE), the mean absolute error was 0.41 eV (46% of the mean size) in rev-vdW-DF2, 0.50 (55%) in r²SCAN+rVV10, 0.35 (39%) in optB88-vdW and 0.16 (18%) in RPBE. On average rev-vdW-DF2 put the 7 from the gas 0.56 eV (77%) too low, the 5 splittings on the surface 0.29 eV (31%) too low and the 3 recombinations 0.28 eV (22%) too high. In rev-vdW-DF2, 29 differences between them of over 0.2 eV (0.87 on average) were 58% off, and 86% had the right sign. So rev-vdW-DF2 missed our pass mark (0.2 eV and 25%, with differences under 50% off and 85% right in sign). RPBE met it. Trends between faces are barely tested. No measured case had a halogen, a precursor or a large ligand, or was on Mo or a silicide.", "A random 162 steps were searched again on PET-MAD alone, about three times as hard and from another seed. In rev-vdW-DF2 its top was over 0.1 eV lower (about 14% of a typical barrier) in 24, and that much higher in 11. Only 10 of the lower ones were converged saddles that lead to the products, and those were at most 0.5 eV lower.", "As a test of the program alone, VASP made r²SCAN+rVV10 single points on the same structures for 1099 steps of smaller fragments without spin. Its barriers differed from our DFT code's by a mean 0.004 eV (0.6% of their mean size), and by at most 0.03."], "outcome": "The top is a saddle that was converged on DFT's forces, with a negative curvature along its mode. DFT relaxations from its two sides gave the structures before and after it. Those could stop at 0.05 eV/Å, so either may be a shelf and no true minimum.", "top_above_the_reactants_eV": {"rev-vdW-DF2": 0.44, "r²SCAN+rVV10": 0.48, "optB88-vdW": 0.54, "RPBE": 0.51, "range": "0.10 eV, 20% of their mean size (0.10 eV without RPBE)"}, "reaction_energy_eV": {"rev-vdW-DF2": -0.42, "r²SCAN+rVV10": -0.42, "optB88-vdW": -0.33, "RPBE": -0.32, "range": "0.10 eV, 27% of their mean size (0.09 eV without RPBE)", "signs": "agree"}, "rates": {"about": "By transition-state theory, at kT/h over the highest in free energy of the top and the two sides, with no tunnelling, diffusion or count of equivalent paths. Where two fragments meet, a constant is per site, and is to be multiplied by both coverages. The adsorbate's atoms vibrate harmonically on a rigid slab, with imaginary modes and those under 50 cm⁻¹ raised to that, which understates the entropy of what is loosely bound.", "°C": [200, 300, 400], "forward": {"rev-vdW-DF2_zero_point_change_to_the_top_eV": -0.16, "rev-vdW-DF2_prefactor_over_the_top_at_300_°C_per_s": "1.4e+13", "log10_rate_constant_per_s": {"rev-vdW-DF2": [10.0, 10.6, 11.1], "r²SCAN+rVV10": [9.6, 10.3, 10.8], "optB88-vdW": [9.0, 9.8, 10.4], "RPBE": [9.3, 10.0, 10.5], "range": [1.0, 0.8, 0.7], "range_without_RPBE": [1.0, 0.8, 0.7]}}, "backward": {"rev-vdW-DF2_zero_point_change_to_the_top_eV": -0.01, "rev-vdW-DF2_prefactor_over_the_top_at_300_°C_per_s": "2.3e+13", "log10_rate_constant_per_s": {"rev-vdW-DF2": [4.2, 5.9, 7.1], "r²SCAN+rVV10": [3.8, 5.5, 6.8], "optB88-vdW": [4.2, 5.8, 7.0], "RPBE": [4.5, 6.1, 7.2], "range": [0.7, 0.6, 0.4], "range_without_RPBE": [0.4, 0.4, 0.3]}}}, "in_rev-vdW-DF2": {"apart": {"Me-amd*": "N to 2 Ru; N to 1 Ru", "CH3NC(CH3)NCH2*": "C to 1 Ru; N to 2 Ru; N to 1 Ru", "H*": "H to 3 Ru"}, "along_the_path": {"before": {"eV_against_the_top_on_the_structures_mesh": -0.4, "parting_C12–H15_Å": 1.12, "bonded": "N to 1 Ru; N to 2 Ru"}, "top": {"eV_against_the_top_on_the_structures_mesh": 0.0, "parting_C12–H15_Å": 1.5, "bonded": "N to 1 Ru; N to 2 Ru; C to 1 Ru; H to 1 Ru"}, "after": {"eV_against_the_top_on_the_structures_mesh": -0.69, "parting_C12–H15_Å": 2.54, "bonded": "N to 1 Ru; N to 2 Ru; C to 1 Ru; H to 3 Ru"}}, "at_the_top": {"bonds_to_the_slab_Å": {"N5–Ru(s)": [2.11], "N11–Ru(s)": [2.17, 2.17], "C12–Ru(s)": [2.27], "H15–Ru(s)": [1.67]}, "own_bonds_Å": {"C1–N5": 1.46, "N5–C6": 1.31, "C6–C7": 1.5, "C6–N11": 1.39, "N11–C12": 1.46}, "bader_charge_e": -0.46, "bader_charges_e": {"C1": 0.33, "N5": -1.11, "C6": 0.99, "C7": 0.02, "N11": -1.05, "C12": 0.18}, "work_function_eV": {"clean": 5.3, "with_it": 3.82}, "d_band_centre_of_the_bonded_atoms_when_clean_eV": -1.46, "largest_move_of_a_slab_atom_Å": 0.07, "wavenumbers_cm-1": "919i 45 52 67 109 143 168 225 243 271 297 331 383 500 527 531 641 784 828 945 1000 1012 1074 1109 1113 1132 1189 1273 1350 1379 1400 1410 1418 1433 1449 1534 1850 2893 2901 2946 2963 2966 2989 3021 3055", "structure_Å": "C1 0.00 0.00 3.06; H2 1.04 -0.28 3.32; H3 -0.57 0.19 3.98; H4 -0.46 -0.86 2.55; N5 -0.02 1.14 2.15; C6 0.06 2.36 2.63; C7 0.22 2.66 4.10; H8 0.73 3.62 4.24; H9 -0.77 2.72 4.59; H10 0.80 1.88 4.60; N11 0.01 3.41 1.73; C12 0.00 4.80 2.18; H13 0.97 5.16 2.55; H14 -0.77 4.95 2.96; H15 -0.82 5.85 1.50; Ru(s) 0.00 0.90 0.06; Ru(s) -1.32 3.26 0.01; Ru(s) 1.34 3.27 0.02; Ru(s) 0.02 5.63 0.07"}}, "run_times": ["a search for a fragment's poses with the learned potential PET-MAD (79 atoms): 188 s on 16 vCPUs (AMD EPYC).", "a search for a step's saddles with the learned potential PET-MAD (79 atoms): 816 s on 16 vCPUs (AMD EPYC).", "rev-vdW-DF2 search for a saddle and its ends in our DFT code, with the learned potential PET-MAD choosing the steps (79 atoms): 269 s on 16 vCPUs (AMD EPYC).", "rev-vdW-DF2 relaxation of a slab in our DFT code (64 atoms): 29 s on 16 vCPUs (AMD EPYC).", "rev-vdW-DF2 single point on a slab in our DFT code, with a search for lower electronic states, 3 runs (64 to 79 atoms): 18 to 322 s each on 16 vCPUs (AMD EPYC).", "r²SCAN+rVV10 single point on a slab in our DFT code, with a search for lower electronic states, 2 runs (64 to 79 atoms): 115 to 145 s each on 16 vCPUs (AMD EPYC).", "optB88-vdW single point on a slab in our DFT code, with a search for lower electronic states, 2 runs (64 to 79 atoms): 35 to 60 s each on 16 vCPUs (AMD EPYC).", "RPBE single point on a slab in our DFT code, with a search for lower electronic states, 2 runs (64 to 79 atoms): 31 to 40 s each on 16 vCPUs (AMD EPYC).", "searches for saddles and their ends with a learned potential, and not DFT (79 atoms): 16 s on one shared H100.", "rev-vdW-DF2 force constants of an adsorbate by finite differences in our DFT code, 3 runs (79 atoms): 349 to 517 s each on 16 vCPUs (AMD EPYC)."]}